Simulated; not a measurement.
{"material": "TiAl(101) on TiSi₂(111) (C49 structure)", "family": "metal films on ceramics with which they would react", "design": {"metal": "TiAl(101)", "substrate": "C49-TiSi2(111)"}, "interface": "TiAl(101) on TiSi₂(111) (C49 structure)", "metal_structure": "L1₀", "model": "A clean film on a clean face, at 0 K. It is strained to a common cell with at least six of its atoms to a layer, and never to a smaller one or a multiple of that, even where the two lattices match, so it usually meets the face at many different sites. The work of adhesion is the work to part them, or twice the metal's surface energy if that is less. The contact angle follows from it by the Young–Dupré equation.", "method": "r²SCAN+rVV10 with PAW at 450 eV, in the DFT code. The learned potential PET-MAD searched for the face's reconstruction and the film's placing, and DFT relaxed the lowest that it found, with the ceramic's lower half held and the film's outer layers rigid. There is no dipole correction. Each material's crystal and surface energy, and an insulator's band edges, were calculated once beforehand, and aren't among this design's timed runs.", "check_against_measurements": {"summary": "This method failed its check. On 45 pairs that would react, changes in the work of adhesion were 1.3 J/m² from those of liquid drops, mostly read at second hand, where 0.45 was allowed and predicting none gives 0.94. Under half of the large changes had the right sign. The drops' works were divided by 0.78, for temperature. A real drop lies on the products of its reaction, while this film lies on the unreacted crystal. The angle was not scored, and the height and any barrier are unchecked.", "properties": {}}, "warnings": ["The film is perfectly ordered, and none of its elements is let gather at a face. Its contact angle is only formal."], "work_of_adhesion_J_per_m2": 3.22, "work_to_part_J_per_m2": 3.22, "work_to_part_before_sides_relax_J_per_m2": 3.61, "work_to_part_by_PET_MAD_J_per_m2": 2.88, "given_back_as_sides_relax_J_per_m2": {"film": 0.21, "ceramic": 0.17}, "contact_angle_degrees": 55, "metal_surface_energy_J_per_m2": 2.05, "ceramic_surface_energy_mean_of_both_faces_J_per_m2": 1.95, "first_layer_above_highest_ceramic_atom_angstrom": 1.82, "first_layer_to_nearest_ceramic_atom": {"Al–Si": {"least_angstrom": 2.48, "mean_angstrom": 2.67, "film_atoms": 5, "film_atoms_near_the_least": 3, "near_means_within_angstrom": 0.35}, "Al–Ti": {"least_angstrom": 2.82, "mean_angstrom": 3.35, "film_atoms": 5, "film_atoms_near_the_least": 2, "near_means_within_angstrom": 0.35}, "Ti–Si": {"least_angstrom": 2.5, "mean_angstrom": 2.56, "film_atoms": 5, "film_atoms_near_the_least": 5, "near_means_within_angstrom": 0.35}, "Ti–Ti": {"least_angstrom": 3.21, "mean_angstrom": 3.41, "film_atoms": 5, "film_atoms_near_the_least": 3, "near_means_within_angstrom": 0.35}}, "in_the_top_angstrom_of_a_cell_of_the_bare_face": "3 Si and 1 Ti", "area_angstrom2": 68.6, "film_principal_strains": [0.048, -0.0539], "angle_as_laid_between_film_shortest_in_plane_bond_and_face_shortest_repeat_degrees": 79.8, "k_mesh": [4, 3, 1], "crystals": ["TiSi₂ is indexed in Cmcm, with a = 3.521 Å, b = 13.469 Å, c = 3.562 Å, as DFT relaxed it. It started from the Materials Project's entry mp-1077503, which PET-MAD relaxed first.", "TiAl is indexed in P4/mmm, with a = 2.806 Å, c = 4.057 Å, as DFT relaxed it. It started from the Materials Project's entry mp-1953, which PET-MAD relaxed first."], "structure_relaxed_by_PET_MAD": {"cell_angstrom": [[-6.07, 4.929, 0.0], [-7.852, -4.929, 0.0], [0.0, 0.0, 28.941]], "elements": ["Si", "Si", "Ti", "Ti", "Ti", "Ti", "Si", "Si", "Si", "Si", "Si", "Si", "Si", "Si", "Ti", "Ti", "Ti", "Ti", "Si", "Si", "Si", "Si", "Si", "Si", "Si", "Si", "Ti", "Ti", "Ti", "Ti", "Si", "Si", "Si", "Si", "Si", "Si", "Si", "Si", "Ti", "Ti", "Ti", "Ti", "Si", "Si", "Si", "Si", "Si", "Si", "Ti", "Ti", "Ti", "Ti", "Ti", "Al", "Al", "Al", "Al", "Al", "Ti", "Ti", "Ti", "Ti", "Ti", "Al", "Al", "Al", "Al", "Al", "Ti", "Ti", "Ti", "Ti", "Ti", "Al", "Al", "Al", "Al", "Al", "Ti", "Ti", "Ti", "Ti", "Ti", "Al", "Al", "Al", "Al", "Al"], "positions_angstrom": [[-6.299, 2.991, 5.5], [-7.189, -1.939, 5.5], [-8.185, -4.316, 5.846], [-7.294, 0.614, 5.846], [-11.768, -1.156, 6.572], [-4.807, -1.156, 6.572], [-4.792, 1.391, 6.356], [-5.683, -3.538, 6.356], [-9.344, -0.308, 7.154], [-2.384, -0.308, 7.154], [-9.791, -2.762, 7.19], [-8.9, 2.167, 7.19], [-6.308, 0.433, 8.098], [-7.198, -4.496, 8.098], [-7.373, -1.949, 8.179], [-6.482, 2.98, 8.179], [-3.852, 1.244, 8.912], [-10.812, 1.244, 8.912], [-11.755, -1.136, 9.05], [-4.794, -1.136, 9.05], [-9.323, -2.85, 9.744], [-8.432, 2.079, 9.744], [-8.887, -0.384, 9.746], [-1.926, -0.384, 9.746], [-5.517, 2.81, 10.481], [-6.387, -2.104, 10.555], [-6.518, 0.446, 10.685], [-7.398, -4.465, 10.664], [-10.809, -1.309, 11.396], [-3.831, -1.318, 11.413], [-4.02, 1.238, 11.483], [-10.966, 1.254, 11.545], [-8.464, -0.463, 12.244], [-1.485, -0.467, 12.16], [-8.903, -2.904, 12.193], [-8.015, 2.004, 12.205], [-5.465, 0.299, 13.223], [-12.536, 0.335, 13.17], [-5.583, 2.847, 12.922], [-6.479, -2.064, 13.127], [-2.924, 1.091, 13.777], [-9.907, 1.092, 13.916], [-11.3, -1.318, 14.242], [-3.951, -1.265, 14.232], [-8.419, -3.109, 14.573], [-7.297, 1.792, 14.535], [-8.024, -0.562, 14.649], [-0.908, -0.631, 14.484], [-19.249, 2.927, 16.148], [-16.066, -1.826, 16.47], [-18.713, -2.067, 16.548], [-21.382, -2.013, 16.631], [-24.107, -1.967, 16.383], [-17.636, 0.535, 16.477], [-20.372, 0.475, 16.583], [-23.151, 0.57, 16.641], [-19.808, -4.506, 16.378], [-14.78, 0.51, 16.7], [-19.001, -0.393, 18.802], [-21.766, -0.383, 18.867], [-24.542, -0.385, 18.809], [-13.392, -0.403, 18.777], [-16.239, -0.344, 18.833], [-17.867, 2.101, 18.726], [-20.64, 2.109, 18.761], [-17.333, -2.831, 18.859], [-20.1, -2.882, 18.85], [-22.929, -2.826, 18.851], [-19.244, 1.227, 21.133], [-22.029, 1.227, 21.133], [-18.743, -3.702, 21.133], [-21.527, -3.702, 21.133], [-16.46, 1.227, 21.133], [-18.103, 3.691, 21.133], [-14.817, -1.238, 21.133], [-17.601, -1.238, 21.133], [-20.386, -1.238, 21.133], [-23.17, -1.238, 21.133], [-19.407, 2.822, 23.441], [-16.121, -2.107, 23.441], [-18.905, -2.107, 23.441], [-21.69, -2.107, 23.441], [-24.474, -2.107, 23.441], [-17.764, 0.357, 23.441], [-20.548, 0.357, 23.441], [-23.332, 0.357, 23.441], [-20.047, -4.572, 23.441], [-14.979, 0.357, 23.441]]}, "structure_relaxed_by_DFT": {"cell_angstrom": [[-6.07, 4.929, 0.0], [-7.852, -4.929, 0.0], [0.0, 0.0, 28.941]], "elements": ["Si", "Si", "Ti", "Ti", "Ti", "Ti", "Si", "Si", "Si", "Si", "Si", "Si", "Si", "Si", "Ti", "Ti", "Ti", "Ti", "Si", "Si", "Si", "Si", "Si", "Si", "Si", "Si", "Ti", "Ti", "Ti", "Ti", "Si", "Si", "Si", "Si", "Si", "Si", "Si", "Si", "Ti", "Ti", "Ti", "Ti", "Si", "Si", "Si", "Si", "Si", "Si", "Ti", "Ti", "Ti", "Ti", "Ti", "Al", "Al", "Al", "Al", "Al", "Ti", "Ti", "Ti", "Ti", "Ti", "Al", "Al", "Al", "Al", "Al", "Ti", "Ti", "Ti", "Ti", "Ti", "Al", "Al", "Al", "Al", "Al", "Ti", "Ti", "Ti", "Ti", "Ti", "Al", "Al", "Al", "Al", "Al"], "positions_angstrom": [[-6.299, 2.991, 5.5], [-7.189, -1.939, 5.5], [-8.185, -4.316, 5.846], [-7.294, 0.614, 5.846], [-11.768, -1.156, 6.572], [-4.807, -1.156, 6.572], [-4.792, 1.391, 6.356], [-5.683, -3.538, 6.356], [-9.344, -0.308, 7.154], [-2.384, -0.308, 7.154], [-9.791, -2.762, 7.19], [-8.9, 2.167, 7.19], [-6.308, 0.433, 8.098], [-7.198, -4.496, 8.098], [-7.373, -1.949, 8.179], [-6.482, 2.98, 8.179], [-3.852, 1.244, 8.912], [-10.812, 1.244, 8.912], [-11.755, -1.136, 9.05], [-4.794, -1.136, 9.05], [-9.323, -2.85, 9.744], [-8.432, 2.079, 9.744], [-8.887, -0.384, 9.746], [-1.926, -0.384, 9.746], [-5.496, 2.806, 10.494], [-6.363, -2.113, 10.566], [-6.503, 0.434, 10.672], [-7.383, -4.477, 10.653], [-10.81, -1.313, 11.413], [-3.829, -1.321, 11.428], [-4.007, 1.232, 11.498], [-10.944, 1.248, 11.561], [-8.446, -0.478, 12.251], [-1.47, -0.479, 12.163], [-8.886, -2.916, 12.197], [-7.998, 1.986, 12.217], [-5.447, 0.299, 13.203], [-12.525, 0.34, 13.164], [-5.559, 2.843, 12.942], [-6.452, -2.069, 13.14], [-2.9, 1.083, 13.795], [-9.895, 1.08, 13.945], [-11.271, -1.314, 14.209], [-3.968, -1.249, 14.249], [-8.402, -3.097, 14.576], [-7.245, 1.789, 14.564], [-7.994, -0.567, 14.667], [-0.907, -0.656, 14.494], [-19.202, 2.915, 16.137], [-16.054, -1.821, 16.466], [-18.695, -2.065, 16.552], [-21.368, -2.019, 16.645], [-24.094, -1.946, 16.364], [-17.626, 0.528, 16.487], [-20.35, 0.465, 16.602], [-23.14, 0.58, 16.641], [-19.788, -4.484, 16.328], [-14.78, 0.51, 16.678], [-18.992, -0.402, 18.823], [-21.77, -0.375, 18.874], [-24.549, -0.38, 18.8], [-13.385, -0.397, 18.761], [-16.223, -0.352, 18.83], [-17.859, 2.089, 18.709], [-20.636, 2.104, 18.754], [-17.335, -2.833, 18.842], [-20.093, -2.879, 18.85], [-22.919, -2.827, 18.839], [-19.261, 1.212, 21.112], [-22.046, 1.212, 21.112], [-18.76, -3.717, 21.112], [-21.544, -3.717, 21.112], [-16.477, 1.212, 21.112], [-18.12, 3.677, 21.112], [-14.834, -1.253, 21.112], [-17.618, -1.253, 21.112], [-20.403, -1.253, 21.112], [-23.187, -1.253, 21.112], [-19.424, 2.807, 23.42], [-16.138, -2.122, 23.42], [-18.922, -2.122, 23.42], [-21.706, -2.122, 23.42], [-24.491, -2.122, 23.42], [-17.781, 0.343, 23.42], [-20.565, 0.343, 23.42], [-23.349, 0.343, 23.42], [-20.064, -4.587, 23.42], [-14.996, 0.343, 23.42]]}, "notes_on_the_results": {"warnings": ["By PET-MAD's energies of known phases, these two would react, by 0.18 eV an atom. This is their contact before any new phase has grown."]}, "run_times": ["search of a film's placings with PET-MAD (88 atoms): 45 s on 16 vCPUs (AMD EPYC).", "r²SCAN+rVV10 relaxation of a slab, 5 runs (40 to 88 atoms): 34 to 211 s each on 16 vCPUs (AMD EPYC, Intel Xeon)."]}